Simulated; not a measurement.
{"formula": "CuAu6Al", "space_group": "Cmmm", "property": "relaxed structure and formation energy", "method": {"name": "r²SCAN", "program": "dft", "known_error": "On alloys and other crystals with few anions or none in our tests, it missed measured formation enthalpies by 0.05 eV per atom and volumes by 1.5% on average. Its competing phases and elements may have used any of our builds. Put on one zero, their energies agreed within 0.13 meV per atom in nine of ten, but about one magnetic run in fifty ended in another state."}, "notes": ["A learned potential took the relaxation's first steps, and DFT finished it. No distortion of lower symmetry was looked for, except any that an order of spins or orbitals brings, so the crystal may be unstable against one.", "The values with spin–orbit coupling rest on a further run, with no atom moved. All the others leave it out.", "The hull is built from a list of measured and predicted phases of these elements, in the same method. Most of those were relaxed by a learned potential and then loosely by DFT, which in a few left the potential's cell as it was.", "In our tests the cohesive energies of 22 transition metals missed by 0.4 eV per atom on average, and a compound carries its elements' errors in proportion.", "The states at the Fermi level are averaged over about 0.1 eV.", "A label such as Au1 counts that element's sites, in the structure's order.", "The formation energy is relative to fcc Cu, fcc Au and fcc Al."], "values": {"formation_energy_eV_per_atom": -0.105, "energy_above_hull_meV_per_atom": 48, "cohesive_energy_eV_per_atom": 3.61, "band_gap_eV": 0.0, "states_at_fermi_level_per_eV_per_atom": 0.27, "unenhanced_sommerfeld_coefficient_mJ_per_K2_per_mol_of_atoms": 0.63, "density_g_per_cm3": 15.97, "volume_Å3_per_atom": 16.54, "magnetic_order": "none", "formation_energy_with_spin_orbit_eV_per_atom": -0.114, "band_gap_with_spin_orbit_eV": 0.0, "states_at_fermi_level_with_spin_orbit_per_eV_per_atom": 0.27, "dimensions_of_bonding": 3, "is_polar": false, "nearest_neighbours_Å": {"Cu–Au": 2.62, "Au–Al": 2.63}, "neighbours": {"Cu": "12 Au (4 at 2.62, 4 at 2.77 and 4 at 3.24 Å)", "Au1": "2 Cu at 2.77 Å, 2 Al at 2.77 Å and 8 Au at 2.95 Å [cuboctahedron]", "Au2": "2 Al at 2.63 Å, 9 Au at 2.83 to 3.00 Å and 2 Cu at 3.24 Å", "Au3": "2 Cu at 2.62 Å, 9 Au at 2.83 to 2.98 Å and 2 Al at 3.25 Å", "Al": "12 Au (4 at 2.63, 4 at 2.77 and 4 at 3.25 Å)"}, "shortest_distances_of_other_pairs_Å": {"Cu–Al": 3.91}, "lowest_mixture_of_other_formulas": [{"formula": "Cu2Au6Al", "space_group": "Fmmm", "share_of_atoms": 0.562, "formation_energy_eV_per_atom": -0.151, "structure_is_by_analogy": true}, {"formula": "Au4Al", "space_group": "P2_13", "share_of_atoms": 0.312, "formation_energy_eV_per_atom": -0.212, "structure_is_from": "the Materials Project"}, {"formula": "Au", "share_of_atoms": 0.125}], "energy_above_that_mixture_meV_per_atom": 46}, "structure": {"cell": {"a": 7.824, "b": 7.832, "c": 4.318}, "sites": [["Cu", "2a", 0, 0, 0], ["Au", "4e", 0.25, 0.25, 0], ["Au", "4h", 0.3081, 0, 0.5], ["Au", "4j", 0, 0.1904, 0.5], ["Al", "2b", 0.5, 0, 0]], "relaxed_in": "r²SCAN", "before_relaxation": {"source": "a calculated one from the Alexandria database", "space_group": "Cmmm", "cell": {"a": 7.943, "b": 7.972, "c": 4.328}, "sites": [["Cu", "2a", 0, 0, 0], ["Au", "4e", 0.25, 0.25, 0], ["Au", "4h", 0.3053, 0, 0.5], ["Au", "4j", 0, 0.193, 0.5], ["Al", "2b", 0.5, 0, 0]]}}, "notes_on_the_results": {"notes": ["The crystal lies 48 meV per atom above another structure of this formula, one built by analogy with a form of CuAu₆Ga, in space group I4/mmm. That structure has a formation energy of −0.153 eV per atom and 16.3 Å³ per atom, and is listed with 8 atoms in its primitive cell. On its own mesh of k-points, that structure's gap is zero in r²SCAN.", "No lower state came from starting with parallel spins."]}, "run_times": {"relaxation_and_ground_state": ["The learned potential PET-MAD, first guess at the structure, which DFT may not use (8 atoms): 8 s on 4 vCPUs (AMD EPYC).", "r²SCAN single point, 5 runs (8 atoms): from 8 s (250 k-points, light settings) to 17 s (700 k-points) on 4 vCPUs (Intel Xeon), summing to 63 s.", "r²SCAN relaxation, 2 runs (8 atoms): 10 s (700 k-points, 6 steps) and 13 s (300 k-points, 7 steps) on 16 vCPUs.", "r²SCAN single point with band energies (8 atoms, 320 k-points, bands at 274 k-points): 9 s on 16 vCPUs (Intel Xeon).", "r²SCAN single point with density of states (8 atoms, 128 k-points, 1,024-point k-mesh for the density of states): 21 s on 4 vCPUs (Intel Xeon).", "r²SCAN+SOC single point with density of states (8 atoms, 128 k-points, 1,024-point k-mesh for the density of states): 13 s on 16 vCPUs (AMD EPYC).", "Together these used 18 vCPU-minutes."]}}